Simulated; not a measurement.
{"series": "Guests making the same hops into vacancies of amorphous Ni₅₀Zr₅₀, in which only the guest changes", "guest": "Sn", "host": "amorphous Ni₅₀Zr₅₀", "what": "One Sn atom on a site of Ni or Zr, hopping into a vacancy of that site's element beside it. A real glass needn't diffuse by vacancies, which can close up, above all when it's warm.", "method": "Plane-wave PAW DFT in our DFT code, in neutral cells at the host's own lattice, with a Gaussian smearing of 0.1 eV and no vibrational terms. r²SCAN relaxed the atoms to about 0.025 eV/Å, and ran climbing-image elastic bands to 0.06, at the one k-point (¼, ¼, ¼) and without the program's default test that a top has only one unstable direction. Its energies are single points with a search for lower electronic states, on a shifted 2×2×2 mesh, with a smooth cutoff centred on 510 eV, and are extrapolated to no smearing. PBEsol and RPBE have the same structures, scaled to the host's volume in that functional, with no relaxation or search of their own, so a very low barrier can come out negative. They start from r²SCAN's state, or for a foreign guest from V to Ni afresh, with a moment on it.", "search": "The learned potential PET-MAD-S 1.6 tried 96 random vacancies, each with up to three of its nearest like atoms. 54 stayed open at both ends of a hop with a barrier, and each took its easiest such hop. r²SCAN ran 12 of them for the host's own atom, and these are among those that it confirmed. So they aren't a fair sample of all its sites, and probably favour that atom over a guest. A guest starts from that atom's band. The potential also relaxed three bowed paths for it, and r²SCAN ran the lowest that went another way, if that was about as low. Other neighbours' hops, and the vacancy's way back round the guest, weren't tried.", "definitions": "The substitution energy is that of exchanging a host atom for the guest, with both elements as reservoirs. It and the binding count from any lower state to which the host relaxed once its atom was put back (host_settled_by_eV). A vacancy's formation energy is against its own element too. The binding is positive where the guest makes the vacancy cheaper to form. The barrier is the path's top over its start. The activation over the host's own atom is the guest's barrier, less that atom's on the same hop and less the binding. An element's reference is its crystal, relaxed in each functional: white (β) Sn; face-centred cubic Ni (μB an atom: 0.7 in r²SCAN, 0.6 in PBEsol, 0.7 in RPBE); hexagonal close-packed Zr. A rate is (kT/h) exp(−barrier/kT), with that prefactor assumed, for a guest that is already at the start. It ignores the hop back, and so is no rate of diffusion. Neighbours lie within 0.45 Å of the sum of the two covalent radii. Charges and volumes are Bader's, and are null where the program warned of unstable basins at or beside the guest, and for Be, whose charges proved erratic. Moments are Hirshfeld's, and in a host that is otherwise no magnet a small one on the cell alone may be an artefact. atoms_near lists those within 3.6 Å of the guest, by their x, y and z from it in Å. band is at the one k-point, and gives each image's distance of the guest from its start in Å, and its energy in eV. Of the other bands, an unfinished one was usually stopped as too high, so its top is no saddle, and one to no well ends under 0.05 eV below its top. band's_warnings are the program's own codes. estimated_change_at_a_relaxed_volume_eV comes from the pressures and the bulk modulus, and isn't included in any value.", "lab_check": "This missed its check. In 14 cases in glasses of metals alone, changes between guests in the main method's mean activation over the host's own atom were set against those in measured activation energies of diffusion (Hahn et al., 1987; Dörner and Mehrer, 1991; Sharma et al., 1994; Faupel et al., 2003). They were off by a mean of 0.28 eV, or 99% of their measured size, and 3 of the 6 over 0.3 eV had the right sign. No barrier, binding, substitution energy or vacancy's energy was checked by itself.", "known_errors": "Sites differ, and one guest's barriers in one host scatter by a median 60% of their mean. A missed path leaves a barrier too high. Twice as many bowed paths from another seed moved 48 barriers by a mean of 0.000 eV (0.0% of their mean size). Going from the one k-point to the mesh moved 1309 barriers of voids and vacancies by a mean of 0.05 eV (5% of their mean size), and a 3×3×3 mesh then moved 16 voids' barriers by a mean of 0.02 eV (1% of their mean size). VASP's r²SCAN, on the same structures, differed from 23 barriers by a mean of 0.005 eV (0.5% of their mean size). The test of a top's order left 13 voids' barriers unchanged, 12 of them in metallic glasses. Three more, in trial cells of nitrides, gave no comparison, as the repeat found a lower start. No larger cell was tried.", "the_host": {"cells": "3 periodic cells with no surface, chosen from four or five for a low energy and no strong Bragg peak, though so small a cell can be partly ordered or demixed. Learned potentials quenched them from the melt (NEP89, under 1 GPa, at about 1, 20 and 30 K/ps). The learned PET-MAD-S 1.6 annealed each briefly and kept whichever of 380 or more local disturbances, swaps of unlike atoms among them, lowered it, and r²SCAN relaxed it to about zero stress. Such a glass can still settle further, and a deposited film can be more porous, less pure or crystalline.", "atoms_in_a_cell": {"Ni": 50, "Zr": 50}, "in_r²SCAN_without_spin": {"density_g_cm3": 7.52, "one_cell's_rough_bulk_modulus_GPa": 140, "states_at_the_Fermi_level_per_eV_and_atom": 0.84, "mean_Bader_charges_e": {"Ni": -1.28, "Zr": 1.28}}}, "over_the_hops": {"on_Ni_sites": {"substitution_energy_eV": {"count": 2, "mean": {"RPBE": 0.52}, "r²SCAN's_range": [0.25], "r²SCAN's_standard_error": 0.09, "methods'_agreement_beyond_0.05_eV": {"on_each_member's_sign": {"agree": 2, "disagree": 0}, "on_each_pair's_order": {"agree": 1, "disagree": 0}}}, "binding_to_the_vacancy_eV": {"count": 2, "mean": {"PBEsol": 0.43, "RPBE": 0.37}, "r²SCAN's_range": [0.67], "r²SCAN's_standard_error": 0.22, "methods'_agreement_beyond_0.05_eV": {"on_each_member's_sign": {"agree": 2, "disagree": 0}, "on_each_pair's_order": {"agree": 1, "disagree": 0}}}, "barrier_eV": {"count": 2, "mean": {"PBEsol": 0.3, "RPBE": 0.31}, "r²SCAN's_range": [0.18, 0.49], "r²SCAN's_standard_error": 0.15, "methods'_agreement_beyond_0.05_eV": {"on_each_member's_sign": {"agree": 2, "disagree": 0}, "on_each_pair's_order": {"agree": 1, "disagree": 0}}}, "activation_over_the_host's_own_atom_eV": {"count": 2, "mean": {"PBEsol": -0.54, "RPBE": -0.46}, "r²SCAN's_range": [-0.66], "r²SCAN's_standard_error": 0.16, "methods'_agreement_beyond_0.05_eV": {"on_each_member's_sign": {"agree": 2, "disagree": 0}, "on_each_pair's_order": {"agree": 1, "disagree": 0}}}}, "on_Zr_sites": {"substitution_energy_eV": {"count": 2, "mean": {"r²SCAN": -0.64, "PBEsol": -0.56, "RPBE": -0.44}, "r²SCAN's_range": [-0.83, -0.46], "r²SCAN's_standard_error": 0.18, "methods'_agreement_beyond_0.05_eV": {"on_each_member's_sign": {"agree": 2, "disagree": 0}, "on_each_pair's_order": {"agree": 1, "disagree": 0}}}, "binding_to_the_vacancy_eV": {"count": 2, "mean": {"r²SCAN": -0.03, "PBEsol": 0.01, "RPBE": 0.04}, "r²SCAN's_range": [-0.07, 0.01], "r²SCAN's_standard_error": 0.04, "methods'_agreement_beyond_0.05_eV": {"on_each_member's_sign": {"agree": 0, "disagree": 0, "too_close_to_tell": 2}, "on_each_pair's_order": {"agree": 1, "disagree": 0}}}, "barrier_eV": {"count": 2, "mean": {"PBEsol": 0.27, "RPBE": 0.26}, "r²SCAN's_range": [0.19, 0.29], "r²SCAN's_standard_error": 0.05, "methods'_agreement_beyond_0.05_eV": {"on_each_member's_sign": {"agree": 2, "disagree": 0}, "on_each_pair's_order": {"agree": 0, "disagree": 0, "too_close_to_tell": 1}}}, "activation_over_the_host's_own_atom_eV": {"count": 2, "mean": {"r²SCAN": 0.13, "PBEsol": 0.08, "RPBE": 0.06}, "r²SCAN's_range": [0.12, 0.13], "r²SCAN's_standard_error": 0.01, "methods'_agreement_beyond_0.05_eV": {"on_each_member's_sign": {"agree": 1, "disagree": 0, "too_close_to_tell": 1}, "on_each_pair's_order": {"agree": 0, "disagree": 0, "too_close_to_tell": 1}}}}}, "hops": [{"hop": 1, "cell": 1, "between_sites_of": "Ni", "doubts": ["Some of these results are doubtful; see the notes after them."], "barrier_eV": {"r²SCAN": 0.18, "PBEsol": 0.13, "RPBE": 0.12}, "end_over_start_eV": {"r²SCAN": 0.02, "PBEsol": 0.0, "RPBE": 0.0}, "substitution_energy_eV": {"r²SCAN": 0.25, "RPBE": 0.46}, "binding_to_the_vacancy_eV": {"r²SCAN": 0.67, "PBEsol": 0.67, "RPBE": 0.53}, "activation_over_the_host's_own_atom_eV": {"r²SCAN": -0.66, "PBEsol": -0.78, "RPBE": -0.63}, "barrier_of_the_host's_own_atom_eV": {"r²SCAN": 0.18, "RPBE": 0.22}, "vacancy's_formation_energy_with_no_guest_eV": {"r²SCAN": 1.71, "PBEsol": 1.78, "RPBE": 1.68}, "log10_of_the_hop's_rate_per_s": {"100 °C": {"r²SCAN": 10.4, "PBEsol": 11.1, "RPBE": 11.2, "spread": 0.8}, "400 °C": {"r²SCAN": 11.8, "PBEsol": 12.2, "RPBE": 12.2, "spread": 0.4}}, "in_r²SCAN": {"with_no_vacancy": {"distance_from_the_site_Å": 0.2, "neighbours": {"Ni": {"count": 2, "shortest_Å": 2.53, "mean_Å": 2.6}, "Zr": {"count": 8, "shortest_Å": 2.81, "mean_Å": 3.0}}, "charge_e": -1.28, "volume_Å³": 26.1, "moment_μB": 0.0}, "at_the_start": {"neighbours": {"Ni": {"count": 2, "shortest_Å": 2.59, "mean_Å": 2.69}, "Zr": {"count": 8, "shortest_Å": 2.97, "mean_Å": 3.07}}, "charge_e": -1.25, "volume_Å³": 28.5, "moment_μB": 0.0, "atoms_near": "Ni -1.50 -1.92 0.89; Ni 0.99 1.65 2.02; Zr 1.34 2.62 -0.34; Zr -1.63 -1.56 -1.93; Zr 2.94 -0.48 0.22; Zr 1.16 -2.61 -1.03; Zr -2.22 2.01 0.65; Zr -0.88 -0.18 2.95; Zr -0.35 1.38 -2.83; Zr 0.94 -2.42 2.07"}, "at_the_top": {"neighbours": {"Ni": {"count": 1, "shortest_Å": 2.59, "mean_Å": 2.59}, "Zr": {"count": 8, "shortest_Å": 2.94, "mean_Å": 3.12}}, "charge_e": -1.25, "volume_Å³": 29.6, "moment_μB": 0.0, "atoms_near": "Ni -0.73 -2.26 1.02; Zr -1.01 -1.94 -1.96; Zr 1.98 2.21 -0.21; Zr -0.23 -0.31 2.95; Zr 0.23 1.08 -2.79; Zr -1.91 2.06 1.13; Zr 1.59 -2.70 -0.66; Ni 1.64 1.60 2.26; Zr -3.31 -0.63 0.52; Zr 3.31 -0.70 0.56"}, "moving_most_across_the_top": "the guest", "at_the_end": {"neighbours": {"Ni": {"count": 1, "shortest_Å": 2.68, "mean_Å": 2.68}, "Zr": {"count": 8, "shortest_Å": 2.9, "mean_Å": 3.02}}, "charge_e": -1.42, "volume_Å³": 29.0, "moment_μB": 0.0}, "jump_Å": 1.35, "neighbours_left_behind": 3, "other_atoms_that_moved_over_1_Å": ["Ni 1.1"], "band": [[0.0, 0.0], [0.1, 0.04], [0.2, 0.11], [0.6, 0.19], [0.7, 0.19], [0.9, 0.16], [1.1, 0.11], [1.2, 0.05], [1.3, 0.02], [1.4, 0.01]], "moved_with_spin": false, "rise_in_the_cell's_pressure_from_start_to_top_GPa": -0.11, "estimated_change_at_a_relaxed_volume_eV": {"barrier": 0.01}}, "notes_on_the_results": {"doubts": ["At the start, a host atom lies over 1 Å from its place in the hop of the host's own atom."]}}, {"hop": 2, "cell": 1, "between_sites_of": "Zr", "barrier_eV": {"r²SCAN": 0.29, "RPBE": 0.27}, "end_over_start_eV": {"r²SCAN": -0.31, "PBEsol": -0.37}, "substitution_energy_eV": {"r²SCAN": -0.83, "PBEsol": -0.76, "RPBE": -0.61}, "binding_to_the_vacancy_eV": {"r²SCAN": 0.01, "PBEsol": 0.09, "RPBE": 0.1}, "activation_over_the_host's_own_atom_eV": {"r²SCAN": 0.13, "PBEsol": 0.1, "RPBE": -0.01}, "barrier_of_the_host's_own_atom_eV": {"r²SCAN": 0.15, "PBEsol": 0.15, "RPBE": 0.18}, "vacancy's_formation_energy_with_no_guest_eV": {"r²SCAN": 2.95, "PBEsol": 3.17, "RPBE": 2.8}, "log10_of_the_hop's_rate_per_s": {"100 °C": {"r²SCAN": 8.9, "PBEsol": 8.3, "RPBE": 9.2, "spread": 0.9}, "400 °C": {"r²SCAN": 10.9, "PBEsol": 10.6, "RPBE": 11.1, "spread": 0.5}}, "in_r²SCAN": {"with_no_vacancy": {"distance_from_the_site_Å": 0.1, "neighbours": {"Ni": {"count": 5, "shortest_Å": 2.55, "mean_Å": 2.71}, "Zr": {"count": 8, "shortest_Å": 3.06, "mean_Å": 3.21}}, "charge_e": -0.43, "volume_Å³": 22.8, "moment_μB": 0.0}, "at_the_start": {"neighbours": {"Ni": {"count": 5, "shortest_Å": 2.54, "mean_Å": 2.71}, "Zr": {"count": 7, "shortest_Å": 3.0, "mean_Å": 3.21}}, "charge_e": -0.33, "volume_Å³": 24.1, "moment_μB": 0.0, "atoms_near": "Ni 2.28 0.44 1.04; Ni -2.53 0.10 -0.35; Ni 1.08 2.31 -0.64; Ni 0.85 -1.93 -1.76; Zr -1.74 -2.04 -1.35; Ni -0.07 -3.03 0.55; Zr -1.61 2.63 -0.34; Zr 2.56 0.24 -1.81; Zr 2.34 -2.11 0.53; Zr -1.92 -1.85 1.82; Zr 0.79 -0.22 3.27; Zr 0.95 2.73 1.88; Ni -1.72 2.13 2.23"}, "at_the_top": {"neighbours": {"Ni": {"count": 3, "shortest_Å": 2.49, "mean_Å": 2.52}, "Zr": {"count": 4, "shortest_Å": 2.95, "mean_Å": 3.13}}, "volume_Å³": 26.1, "moment_μB": 0.0, "atoms_near": "Ni 1.29 2.06 0.56; Ni -2.37 -0.21 0.82; Ni 1.00 -2.26 -0.65; Zr 2.85 -0.05 -0.75; Zr -1.66 -2.46 -0.08; Zr -1.50 2.43 0.98; Ni 2.29 0.14 2.05; Zr -2.82 1.26 -1.79"}, "moving_most_across_the_top": "the guest", "at_the_end": {"neighbours": {"Ni": {"count": 3, "shortest_Å": 2.63, "mean_Å": 2.75}, "Zr": {"count": 7, "shortest_Å": 3.15, "mean_Å": 3.29}}, "charge_e": -0.38, "volume_Å³": 25.5, "moment_μB": 0.0}, "jump_Å": 2.81, "neighbours_left_behind": 8, "other_atoms_that_moved_over_1_Å": [], "band": [[0.0, 0.0], [0.1, 0.03], [0.7, 0.19], [1.2, 0.31], [1.8, 0.14], [2.2, -0.15], [2.6, -0.29], [2.8, -0.31]], "moved_with_spin": false, "rise_in_the_cell's_pressure_from_start_to_top_GPa": 0.08, "estimated_change_at_a_relaxed_volume_eV": {"barrier": 0.0}}}, {"hop": 3, "cell": 2, "between_sites_of": "Zr", "barrier_eV": {"r²SCAN": 0.19, "PBEsol": 0.21, "RPBE": 0.26}, "end_over_start_eV": {"r²SCAN": -0.32, "PBEsol": -0.27, "RPBE": -0.21}, "substitution_energy_eV": {"r²SCAN": -0.46, "PBEsol": -0.36, "RPBE": -0.27}, "binding_to_the_vacancy_eV": {"r²SCAN": -0.07, "PBEsol": -0.06, "RPBE": -0.03}, "activation_over_the_host's_own_atom_eV": {"r²SCAN": 0.12, "PBEsol": 0.07, "RPBE": 0.12}, "barrier_of_the_host's_own_atom_eV": {"r²SCAN": 0.14, "PBEsol": 0.2, "RPBE": 0.16}, "vacancy's_formation_energy_with_no_guest_eV": {"r²SCAN": 1.67, "PBEsol": 1.68, "RPBE": 1.5}, "log10_of_the_hop's_rate_per_s": {"100 °C": {"r²SCAN": 10.3, "PBEsol": 10.1, "RPBE": 9.4, "spread": 0.9}, "400 °C": {"r²SCAN": 11.7, "PBEsol": 11.6, "RPBE": 11.2, "spread": 0.5}}, "in_r²SCAN": {"with_no_vacancy": {"distance_from_the_site_Å": 0.1, "neighbours": {"Ni": {"count": 6, "shortest_Å": 2.62, "mean_Å": 2.73}, "Zr": {"count": 6, "shortest_Å": 2.93, "mean_Å": 3.07}}, "charge_e": -0.49, "volume_Å³": 21.8, "moment_μB": 0.0}, "at_the_start": {"neighbours": {"Ni": {"count": 6, "shortest_Å": 2.54, "mean_Å": 2.74}, "Zr": {"count": 5, "shortest_Å": 2.91, "mean_Å": 3.06}}, "charge_e": -0.43, "volume_Å³": 22.5, "moment_μB": 0.0, "atoms_near": "Ni 0.66 -1.87 1.59; Ni 0.49 2.08 -1.54; Ni 1.92 0.44 1.84; Ni 2.50 0.78 -0.76; Ni -1.54 -2.35 -0.41; Zr 0.56 2.53 1.33; Zr -1.84 -0.11 -2.32; Zr 0.91 -2.36 -1.56; Ni 0.92 -0.08 -2.87; Zr -2.95 -0.56 0.90; Zr -2.29 2.37 -0.12; Ni -1.91 1.56 2.32"}, "at_the_top": {"neighbours": {"Ni": {"count": 4, "shortest_Å": 2.44, "mean_Å": 2.59}, "Zr": {"count": 5, "shortest_Å": 2.88, "mean_Å": 3.16}}, "charge_e": -0.28, "volume_Å³": 23.4, "moment_μB": 0.0, "atoms_near": "Ni 1.43 -1.90 0.58; Ni -1.49 1.70 1.26; Ni 2.46 0.50 0.70; Ni -1.12 -1.99 -1.48; Zr -2.85 -0.27 -0.34; Zr 1.28 2.63 -0.09; Zr -0.90 0.38 -3.07; Ni 2.66 0.60 -1.92; Zr 1.42 -1.92 -2.37; Zr -1.80 2.65 -1.10"}, "moving_most_across_the_top": "the guest", "at_the_end": {"neighbours": {"Ni": {"count": 5, "shortest_Å": 2.46, "mean_Å": 2.65}, "Zr": {"count": 6, "shortest_Å": 2.96, "mean_Å": 3.18}}, "charge_e": -0.35, "volume_Å³": 22.9, "moment_μB": 0.0}, "jump_Å": 2.75, "neighbours_left_behind": 7, "other_atoms_that_moved_over_1_Å": [], "band": [[0.0, 0.0], [0.4, 0.04], [0.7, 0.03], [0.8, 0.12], [1.3, 0.22], [1.8, 0.16], [2.4, -0.12], [2.8]], "moved_with_spin": false, "rise_in_the_cell's_pressure_from_start_to_top_GPa": 0.19, "estimated_change_at_a_relaxed_volume_eV": {"barrier": 0.02}}}, {"hop": 4, "cell": 3, "between_sites_of": "Ni", "barrier_eV": {"r²SCAN": 0.49, "PBEsol": 0.48, "RPBE": 0.49}, "end_over_start_eV": {"r²SCAN": -0.03, "PBEsol": 0.07, "RPBE": 0.02}, "substitution_energy_eV": {"PBEsol": 0.47, "RPBE": 0.57}, "binding_to_the_vacancy_eV": {"PBEsol": 0.19, "RPBE": 0.2}, "activation_over_the_host's_own_atom_eV": {"PBEsol": -0.3, "RPBE": -0.28}, "barrier_of_the_host's_own_atom_eV": {"r²SCAN": 0.6, "PBEsol": 0.59, "RPBE": 0.57}, "vacancy's_formation_energy_with_no_guest_eV": {"r²SCAN": 1.24, "PBEsol": 1.26, "RPBE": 1.25}, "log10_of_the_hop's_rate_per_s": {"100 °C": {"r²SCAN": 6.3, "PBEsol": 6.4, "RPBE": 6.2, "spread": 0.2}, "400 °C": {"r²SCAN": 9.5, "PBEsol": 9.6, "RPBE": 9.5, "spread": 0.1}}, "in_r²SCAN": {"with_no_vacancy": {"distance_from_the_site_Å": 0.1, "neighbours": {"Ni": {"count": 2, "shortest_Å": 2.74, "mean_Å": 2.76}, "Zr": {"count": 8, "shortest_Å": 2.86, "mean_Å": 2.95}}, "charge_e": -1.37, "volume_Å³": 26.5, "moment_μB": 0.0}, "at_the_start": {"neighbours": {"Ni": {"count": 1, "shortest_Å": 2.78, "mean_Å": 2.78}, "Zr": {"count": 8, "shortest_Å": 2.87, "mean_Å": 2.96}}, "charge_e": -1.59, "volume_Å³": 29.6, "moment_μB": 0.0, "atoms_near": "Ni -0.13 2.64 0.87; Zr 2.22 1.06 -1.48; Zr 1.91 1.09 1.87; Zr 0.72 -2.67 -0.84; Zr -2.04 1.15 1.72; Zr -2.66 -0.96 -0.78; Zr -1.24 -2.06 1.80; Zr -1.00 2.24 -1.78; Zr 0.10 -0.54 -3.15"}, "at_the_top": {"neighbours": {"Ni": {"count": 1, "shortest_Å": 2.71, "mean_Å": 2.71}, "Zr": {"count": 8, "shortest_Å": 2.86, "mean_Å": 3.1}}, "charge_e": -1.25, "volume_Å³": 28.9, "moment_μB": 0.0, "atoms_near": "Ni 2.27 0.46 1.41; Zr -0.02 -0.96 2.69; Zr 0.20 2.86 0.43; Zr -1.35 -0.96 -2.43; Zr 2.32 -0.02 -1.88; Zr -2.97 -0.82 0.41; Zr -0.92 -3.01 0.15; Ni 0.37 1.67 2.71; Zr 0.03 2.26 -2.54; Zr 2.06 -2.79 0.04; Ni 2.75 2.13 -0.38"}, "moving_most_across_the_top": "the guest", "at_the_end": {"neighbours": {"Ni": {"count": 2, "shortest_Å": 2.66, "mean_Å": 2.72}, "Zr": {"count": 9, "shortest_Å": 2.92, "mean_Å": 3.16}}, "charge_e": -1.32, "volume_Å³": 28.7, "moment_μB": 0.0}, "jump_Å": 3.14, "neighbours_left_behind": 5, "other_atoms_that_moved_over_1_Å": [], "band": [[0.0, 0.0], [0.2, 0.07], [0.6, 0.21], [1.2], [1.7], [2.1], [2.5, 0.48], [2.9, 0.29], [3.1, 0.12], [3.1, 0.07]], "moved_with_spin": false, "rise_in_the_cell's_pressure_from_start_to_top_GPa": 0.04, "estimated_change_at_a_relaxed_volume_eV": {"barrier": 0.0}}}], "run_times": ["r²SCAN relaxations and elastic bands in our DFT code, for a hop into a vacancy, 3 runs (99 atoms): 35 to 52 s each on one H200.", "searches for lower electronic states, and single points in r²SCAN, PBEsol and RPBE, in our DFT code, 7 runs (99 to 100 atoms): 38 to 144 s each on one H200.", "a search for paths on the learned potential PET-MAD-S 1.6, 4 runs (99 atoms): 99 to 652 s each on 4 vCPUs (AMD EPYC).", "r²SCAN relaxations and elastic bands in our DFT code, for a hop into a vacancy, 5 runs (99 atoms): 26 to 46 s each on one H100.", "searches for lower electronic states, and single points in r²SCAN, PBEsol and RPBE, in our DFT code, 8 runs (99 to 100 atoms): 44 to 127 s each on one H100.", "r²SCAN relaxations in our DFT code, of a guest on the host's site, 4 runs (100 atoms): 176 to 310 s each on 8 vCPUs (AMD EPYC 9755).", "r²SCAN relaxation of an element's crystal in our DFT code, 3 runs (1 to 2 atoms): 7 to 33 s each on 8 vCPUs (AMD EPYC).", "PBEsol relaxation of an element's crystal in our DFT code, 3 runs (1 to 2 atoms): 7 to 26 s each on 8 vCPUs (AMD EPYC).", "RPBE relaxation of an element's crystal in our DFT code, 3 runs (1 to 2 atoms): 8 to 28 s each on 8 vCPUs (AMD EPYC)."]}